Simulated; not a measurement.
{"formula": "CuV2O6", "space_group": "C2/m", "property": "Bader charges", "method": {"name": "r²SCAN+U (U = 3 eV on Cu and 1 eV on V), with Bader's analysis of the density", "program": "our DFT code", "known_error": "In our tests on over 100 crystals, our DFT code's and VASP's mean charges of an element differed by 0.01 e in the median, and by about 0.3 e at most, in perchlorates, where our DFT code's match a calculation with all the electrons."}, "notes": ["Sites are numbered by element in the order of the structure's list, and are given only where an element's atoms differ by 0.05 e or more.", "A Bader charge is not an oxidation state: in a salt it's usually smaller, and in an alloy it also counts how the atoms share the space.", "Our own script averages the atoms' charges, and gives any maximum of the density on a bond between two like atoms of a non-metal or metalloid to those atoms.", "The remaining notes are on the crystal's structure and ground state.", "In our tests on ten oxides and oxychlorides of divalent Cu, the gap in r²SCAN with a U missed measured ones by 0.4 eV on average, and was from 1.0 too narrow to 0.4 too wide.", "r²SCAN+U can choose the wrong magnetic order, or give one to a crystal that really has none."], "structure": {"cell": {"a": 9.199, "b": 3.511, "c": 6.501, "beta": 109.41}, "sites": [["Cu", "2a", 0, 0, 0], ["V", "4i", 0.1968, 0, 0.6624], ["O", "4i", 0.035, 0, 0.73], ["O", "4i", 0.3042, 0, 0.4291], ["O", "4i", 0.3444, 0, 0.8917]], "relaxed_in": "r²SCAN+U (U = 3 eV on Cu and 1 eV on V)", "starting_structure": "a calculated one from the Alexandria database"}, "values": {"mean_charges_e": {"Cu": 1.36, "V": 2.34, "O": -1.01}, "charges_of_unlike_sites_e": {"O1": -0.98, "O2": -1.11, "O3": -0.93}, "mean_basin_volumes_Å3": {"Cu": 9.2, "V": 6.7, "O": 12.7}}, "ground_state": {"method": "r²SCAN+U", "program": "our DFT code", "energy_above_hull_meV_per_atom": 1, "magnetic_order": "antiferromagnetic"}, "run_times": {"this_property": ["Our DFT code, r²SCAN+U single point with Bader charges (18 atoms, 225 k-points, spin-polarised): 33 s on 16 vCPUs (AMD EPYC)."]}}